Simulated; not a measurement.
{"formula": "SrZnCo2F8", "space_group": "P2/m", "property": "phonon spectrum", "method": {"name": "harmonic phonons by finite displacements in r²SCAN+U", "program": "Our DFT code for the forces and phonopy 4.13 for the interpolation, with our own scripts for the force constants and sums", "known_error": "In our tests of r²SCAN, 11 of 136 crystals with a measured structure had an imaginary mode, and in 7 crystals whose lowest mode was at 20i to 73i cm⁻¹, VASP's lay within 9 cm⁻¹ of it."}, "notes": ["The force constants are from frozen waves at 8 distinct wavevectors, on a superlattice that is at least 9 Å across.", "The LO–TO splitting is from Born charges and ε∞ found by perturbation theory in our DFT code with PBEsol+U, on the crystal as relaxed in PBEsol+U, with a U of 3.32 eV on Co, so the longitudinal modes and the highest frequency are less sure than the rest.", "The optical frequencies at Γ are without the shift of the longitudinal modes.", "The zone's boundary is listed only where a wave doubles the cell.", "The dispersion's lines are in the reciprocal axes of the conventional cell, and run from Γ up to the wave that doubles the primitive cell. A point with * is interpolated, which is least sure for the lowest branches, and can make a real mode imaginary. At ζ = 0 the longitudinal modes have their shift for that direction. On a superlattice under 10 Å across, a low mode with * can be off by half or more, as one was in our test of HfVGe.", "A negative frequency is an imaginary one.", "Wavevectors q are in the reciprocal axes of the conventional cell.", "The remaining notes are on the crystal's structure and ground state.", "In our tests on five chlorides and bromides, the gap in r²SCAN with a U was up to 1.5 eV too narrow. We have tested no fluoride, whose gap may be several eV too narrow.", "r²SCAN+U can choose the wrong magnetic order, or give one to a crystal that really has none."], "caution": "Some of these results are doubtful; see the notes after them.", "structure": {"cell": {"a": 4.836, "b": 6.668, "c": 4.927, "beta": 91.71}, "sites": [["Sr", "1a", 0, 0, 0], ["Zn", "1b", 0, 0.5, 0], ["Co", "2l", 0.5, 0.2643, 0.5], ["F", "2m", 0.3679, 0, 0.7004], ["F", "2n", 0.3194, 0.5, 0.7124], ["F", "4o", 0.1858, 0.2845, 0.2267]], "relaxed_in": "r²SCAN+U (U = 2.3 eV on Co)", "starting_structure": "a calculated one from the Alexandria database"}, "values": {"has_imaginary_modes": true, "most_imaginary_frequency_cm-1": -32, "most_imaginary_at": "q = (0, 1/2, 0)", "highest_frequency_cm-1": 529, "optical_frequencies_at_gamma_cm-1": [-16, 64, 94, 126, 126, 131, 134, 150, 157, 159, 174, 189, 190, 206, 238, 246, 254, 272, 275, 278, 283, 298, 301, 326, 335, 341, 354, 398, 399, 414, 453, 461, 497], "highest_longitudinal_frequency_at_gamma_cm-1": 529, "frequencies_at_zone_boundary_cm-1": {"q = (0, 1/2, 0)": [-32, 47, 48, 76, 90, 98, 99, 131, 135, 148, 151, 168, 176, 177, 192, 192, 195, 212, 231, 248, 262, 262, 288, 293, 305, 328, 333, 333, 353, 397, 404, 415, 445, 465, 474, 488], "q = (1/2, 1/2, 1/2)": [-20, 46, 77, 84, 99, 113, 115, 117, 129, 130, 148, 164, 170, 182, 184, 186, 200, 212, 233, 262, 282, 283, 293, 297, 302, 311, 321, 335, 351, 360, 397, 411, 423, 462, 471, 491], "q = (1/2, 0, 1/2)": [-18, 51, 61, 69, 80, 81, 111, 118, 123, 139, 156, 160, 166, 180, 198, 199, 200, 226, 231, 248, 271, 280, 297, 297, 310, 319, 330, 336, 342, 362, 400, 410, 417, 459, 473, 492], "q = (1/2, 0, 0)": [12, 77, 80, 89, 98, 100, 113, 124, 129, 137, 144, 156, 173, 176, 176, 188, 191, 237, 241, 262, 263, 265, 271, 290, 304, 311, 330, 338, 360, 368, 398, 423, 430, 447, 497, 505], "q = (0, 0, 1/2)": [27, 71, 79, 87, 90, 100, 101, 140, 141, 146, 146, 153, 156, 164, 171, 180, 195, 244, 247, 263, 264, 269, 282, 294, 296, 311, 331, 333, 356, 365, 390, 417, 430, 447, 501, 513], "q = (1/2, 1/2, 0)": [34, 81, 86, 93, 98, 107, 109, 122, 125, 155, 159, 166, 166, 184, 197, 198, 202, 205, 228, 237, 250, 269, 278, 278, 290, 318, 323, 338, 368, 391, 392, 418, 451, 462, 485, 486], "q = (0, 1/2, 1/2)": [43, 86, 88, 90, 96, 109, 110, 133, 140, 144, 145, 148, 167, 191, 198, 200, 202, 210, 236, 240, 258, 270, 274, 280, 285, 315, 333, 338, 365, 379, 387, 410, 454, 466, 486, 490]}, "dispersion_cm-1": {"(ζ, 0, 0)": {"ζ = 0": [0, 0, 0, 28, 64, 97, 125, 131, 134, 150, 154, 159, 168, 174, 189, 192, 214, 238, 246, 254, 272, 275, 281, 283, 298, 304, 326, 341, 352, 370, 398, 399, 453, 461, 496, 497], "ζ = 1/4*": [35, 44, 53, 63, 85, 110, 119, 119, 134, 144, 149, 154, 166, 175, 175, 193, 205, 241, 251, 258, 263, 273, 280, 286, 289, 312, 326, 337, 357, 367, 398, 417, 445, 448, 497, 502], "ζ = 1/2": [12, 77, 80, 89, 98, 100, 113, 124, 129, 137, 144, 156, 173, 176, 176, 188, 191, 237, 241, 262, 263, 265, 271, 290, 304, 311, 330, 338, 360, 368, 398, 423, 430, 447, 497, 505]}, "(0, ζ, 0)": {"ζ = 0": [-16, 0, 0, 0, 64, 94, 126, 126, 131, 134, 150, 157, 159, 174, 189, 190, 206, 239, 246, 254, 272, 278, 283, 298, 301, 312, 333, 335, 354, 398, 399, 414, 444, 461, 464, 497], "ζ = 1/4*": [-25, 22, 41, 66, 76, 86, 119, 128, 133, 137, 148, 151, 173, 179, 188, 201, 212, 212, 238, 250, 267, 272, 286, 295, 303, 321, 333, 334, 353, 398, 402, 414, 444, 464, 468, 494], "ζ = 1/2": [-32, 47, 48, 76, 90, 98, 99, 131, 135, 148, 151, 168, 176, 177, 192, 192, 195, 212, 231, 248, 262, 262, 288, 293, 305, 328, 333, 333, 353, 397, 404, 415, 445, 465, 474, 488]}, "(0, 0, ζ)": {"ζ = 0": [0, 0, 0, 14, 64, 97, 125, 131, 134, 134, 150, 159, 169, 174, 189, 195, 231, 238, 246, 254, 272, 275, 279, 283, 298, 303, 326, 341, 349, 354, 398, 399, 453, 461, 497, 507], "ζ = 1/4*": [11, 39, 60, 69, 89, 107, 112, 116, 133, 135, 152, 156, 165, 169, 179, 185, 221, 243, 255, 257, 265, 273, 280, 286, 293, 312, 322, 337, 351, 358, 395, 414, 446, 448, 499, 510], "ζ = 1/2": [27, 71, 79, 87, 90, 100, 101, 140, 141, 146, 146, 153, 156, 164, 171, 180, 195, 244, 247, 263, 264, 269, 282, 294, 296, 311, 331, 333, 356, 365, 390, 417, 430, 447, 501, 513]}}, "density_of_states": {"bin_width_cm-1": 40, "percent_of_modes": [2, 6, 11, 13, 11, 8, 9, 11, 8, 6, 5, 5, 4, 0], "percent_imaginary": 0.5}, "mean_frequency_cm-1": null, "zero_point_energy_meV_per_atom": null, "vibrational_entropy_J_per_K_mol_atoms": null, "isochoric_heat_capacity_J_per_K_mol_atoms": null}, "ground_state": {"method": "r²SCAN+U", "program": "our DFT code", "energy_above_hull_meV_per_atom": 75, "magnetic_order": "antiferromagnetic"}, "notes_on_the_results": {"notes": ["There are imaginary modes at 4 of the 8 wavevectors that were calculated. The lowest calculated mode is 32i cm⁻¹ at q = (0, 1/2, 0). It has 69% of its kinetic energy on Sr and 28% on F. Sr moves furthest. So the crystal would distort at 0 K, unless zero-point motion prevents it. Heat can make such a structure stable, which harmonic phonons can't show.", "The sums over the modes don't count as values, since they need every mode to be real. With every imaginary mode, which is 0.5% of all, taken as a real one of the same size, the sums over the zone give a mean frequency of 241 cm⁻¹, a zero-point energy of 44.9 meV per atom, and at 298 K an entropy of 27.5 and a heat capacity of 21.8 J/(K·mol of atoms).", "The forces are those of its calculated antiferromagnetic order at 0 K."]}, "run_times": {"this_property": ["Our DFT code, r²SCAN+U single point (24 atoms, 32 k-points, spin-polarised): 31 s on 4 vCPUs (AMD EPYC).", "Our DFT code, r²SCAN+U single point, 101 runs (spin-polarised): from 15 s (24 atoms, 32 k-points) to 59 s (48 atoms, 16 k-points) on 16 vCPUs (AMD EPYC), summing to 53 min.", "Our DFT code, PBEsol+U single point, 4 runs (24 atoms, spin-polarised): from 13 s (16 k-points, light settings) to 20 s (36 k-points) on 4 vCPUs (AMD EPYC), summing to 64 s.", "Our DFT code, PBEsol+U single point (24 atoms, 120 k-points, spin-polarised): 20 s on 16 vCPUs (AMD EPYC).", "Our DFT code, PBEsol+U search for the lowest filling of the orbitals, 2 runs (24 atoms, 12 k-points, spin-polarised, light settings): 14 s to 3.3 min each on 4 vCPUs (AMD EPYC).", "Our DFT code, PBEsol+U relaxation (24 atoms, 36 k-points, spin-polarised, 6 steps): 16 s on 16 vCPUs (AMD EPYC).", "Our DFT code, PBEsol+U single point with band energies, 2 runs (24 atoms, 120 k-points, spin-polarised): 19 s (bands at 19 k-points) and 23 s (bands at 88 k-points) on 16 vCPUs (AMD EPYC).", "Our DFT code, PBEsol+U DFPT permittivity and Born charges with their ground state (24 atoms, 36 k-points, spin-polarised): 4.3 min on 16 vCPUs (AMD EPYC).", "phonopy, phonon spectrum and thermal properties from given force constants (12 atoms): 3 s on 4 vCPUs (AMD EPYC).", "phonopy, phonon density of states from given force constants (12 atoms): 2 s on 4 vCPUs (AMD EPYC).", "phonopy, phonon dispersion from given force constants (12 atoms): 1 s on 4 vCPUs (AMD EPYC).", "Together these used 16 vCPU-hours."]}}